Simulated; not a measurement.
{"formula": "Co2Pt", "space_group": "Pnma", "property": "orbital make-up of the electronic states", "method": {"name": "r²SCAN, with Löwdin's projections of the states", "program": "our DFT code", "known_error": "In our tests on 61 crystals, our DFT code and VASP agreed within 0.05 eV on a centre and 1 point on a share nine times in ten, but another choice of orbitals often changes a share by 10 to 60% of itself, and typically moves a centre by 0.1 eV, or by 0.3 for an early metal's d and 0.7 for a metal's p."}, "notes": ["Our DFT code projects the states on free atoms' orbitals, made orthogonal by Löwdin's method, and our own script averages over energy, so counts and shares are approximate.", "A shell's centre is the mean energy of the middle 80% of its filled states, over all its element's atoms, and its marks are the means around their 10% and 90% points. Its count includes its share of the bonds, so a formally empty shell has one too.", "Energies are from the Fermi level, and states are counted down to −12 eV. A shell may have gaps between its marks, so its centre is a mean and needn't be a level. Weight in a distant band can pull a mark far out, and the centre too.", "Densities of states are of both spins, and are converged to about 5%, except beside narrow peaks and in dips. Those at the Fermi level are averaged over about 0.1 eV, so beside a steep edge they take in its tail.", "The rest of the states lies in shells that aren't named, such as most elements' outer s, or in no orbital, as between the atoms. Most metals' empty p shells aren't projected on, so their neighbours' counts and shares take in part of that weight.", "These states are calculated without spin–orbit coupling, which would split Pt 5d.", "The remaining notes are on the crystal's structure and ground state.", "r²SCAN puts the magnetic metals Cr, Fe and Co too low in energy beside many of their compounds, so one that has been made can seem unstable, most of all where that element is among its competing phases.", "r²SCAN can give a metal moments that are too large, or that the real one lacks, and can choose the wrong order."], "structure": {"cell": {"a": 5.188, "b": 3.75, "c": 7.731}, "sites": [["Co", "4c", 0.1098, 0.25, 0.2415], ["Co", "4c", 0.12, 0.25, 0.9198], ["Pt", "4c", 0.1333, 0.25, 0.5884]], "relaxed_in": "r²SCAN", "starting_structure": "a calculated one from the Alexandria database"}, "values": {"filled_shells": {"Co 3d": {"electrons_per_atom": 7.7, "centre_eV": -2.81, "lower_mark_eV": -5.2, "upper_mark_eV": -0.8}, "Pt 5d": {"electrons_per_atom": 9.1, "centre_eV": -3.97, "lower_mark_eV": -6.1, "upper_mark_eV": -1.3}}, "states_at_the_fermi_level_per_eV_per_atom": 0.74, "mean_states_per_eV_per_atom_in_ranges_from_the_fermi_level": {"−1.5 to 0 eV": 1.14, "−0.3 to 0 eV": 0.73, "0 to 0.3 eV": 0.78, "0 to 1.5 eV": 1.04}, "shares_at_the_fermi_level_percent": {"Co 3d": 74, "Pt 5d": 15, "the rest": 11}, "states_at_the_fermi_level_per_eV_per_atom_of_its_element": {"Co 3d": 0.83, "Pt 5d": 0.33}}, "ground_state": {"method": "r²SCAN", "program": "our DFT code", "energy_above_hull_meV_per_atom": 40, "magnetic_order": "ferromagnetic"}, "notes_on_the_results": {"notes": ["Within 1.5 eV of the Fermi level the density of states, per eV and atom and averaged over about 0.1 eV, is highest (1.95) at the lower end of that range. Within 1.5 eV of the Fermi level it is lowest (0.49) at the upper end of that range."]}, "run_times": {"this_property": ["Our DFT code, r²SCAN single point with density of states (12 atoms, 350 k-points, 2,106-point k-mesh for the density of states, spin-polarised): 84 s on 16 vCPUs (AMD EPYC)."]}}